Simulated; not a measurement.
{"formula": "La3ONSe2", "space_group": "C2/m", "property": "Seebeck coefficient against doping and temperature", "of": {"carriers": "holes"}, "method": {"name": "Boltzmann equation at a constant relaxation time, on r²SCAN's bands with spin–orbit coupling", "program": "The DFT code and BoltzTraP2 26.3.1", "known_error": "In our only tests with gaps over 1 eV in r²SCAN, on three oxides and TiCoSb, whose gaps reach 2.2 eV, it fell short of all 14 measured coefficients, typically by a third. Our checks add no k-points between the lines that a note describes, so a value can occasionally be off by several times what they show, above all where many bands cross near an edge, as in a supercell."}, "notes": ["Each mass is that of one parabolic band with as many holes and the same conductivity or Seebeck coefficient.", "The values without an axis are for grains of all orientations side by side. In so low a symmetry the axes are the conductivity's principal ones, which are found anew at each doping and temperature.", "While one sign of carrier conducts, the coefficient depends on how the relaxation time changes with energy, and not on its length. The second set of values has scattering in proportion to the density of states, which in doped crystals missed measurements by more, nearly always falling short, and sometimes had the wrong sign.", "Doping only moves the Fermi level in the static crystal's bands, which is crude at 10²¹ per cm³. Phonon drag and polarons are left out, and whether the crystal can be so doped or so heated isn't calculated.", "The remaining notes are on the crystal's structure and ground state.", "The gap in r²SCAN is typically 20 to 30% too narrow, by our tests."], "caution": "Some of these results are doubtful; see the notes after them.", "values": {"net_doping_per_cm3": [1e+18, 1e+19, 1e+20, 1e+21], "seebeck_coefficient_microvolt_per_K": {"300 K": [630, 432, 239, 81], "600 K": [721, 523, 326, 141], "900 K": [774, 575, 378, 187]}, "seebeck_coefficient_with_scattering_by_density_of_states_microvolt_per_K": {"300 K": [565, 367, 173, 17], "600 K": [661, 463, 266, 87], "900 K": [721, 523, 326, 140]}, "seebeck_coefficient_by_axis_microvolt_per_K": {"best conducting": {"300 K": [617, 419, 226, 81], "600 K": [724, 526, 329, 141], "900 K": [774, 575, 377, 186]}, "second": {"300 K": [640, 442, 249, 71], "600 K": [710, 512, 315, 132], "900 K": [764, 566, 368, 179]}, "third": {"300 K": [642, 445, 254, 107], "600 K": [745, 547, 350, 166], "900 K": [798, 600, 402, 211]}}, "conductivity_over_relaxation_time_1e18_per_ohm_m_s": {"300 K": [0.013, 0.13, 1.2, 7.7], "600 K": [0.0073, 0.073, 0.7, 5.5], "900 K": [0.0051, 0.051, 0.5, 4.3]}, "conductivity_over_relaxation_time_by_axis_1e18_per_ohm_m_s": {"best conducting": {"300 K": [0.018, 0.18, 1.6, 11], "600 K": [0.0098, 0.097, 0.95, 7.5], "900 K": [0.0068, 0.068, 0.67, 5.8]}, "second": {"300 K": [0.016, 0.16, 1.6, 9.1], "600 K": [0.009, 0.09, 0.87, 6.4], "900 K": [0.006, 0.06, 0.58, 4.9]}, "third": {"300 K": [0.0046, 0.046, 0.44, 3.2], "600 K": [0.0031, 0.03, 0.3, 2.5], "900 K": [0.0024, 0.024, 0.24, 2.1]}}, "fermi_level_below_the_valence_band_top_eV": {"300 K": [-0.13, -0.07, -0.01, 0.08], "600 K": [-0.33, -0.21, -0.09, 0.05], "900 K": [-0.55, -0.37, -0.19, 0.0]}, "conductivity_mass_in_electron_masses": {"300 K": [2.2, 2.2, 2.3, 3.7], "600 K": [3.9, 3.9, 4.0, 5.2], "900 K": [5.6, 5.6, 5.7, 6.6]}, "seebeck_mass_in_electron_masses": {"300 K": [2.9, 2.9, 2.9, 2.8], "600 K": [2.9, 2.9, 2.9, 2.8], "900 K": [2.9, 2.9, 2.9, 2.9]}, "highest_power_factor_over_relaxation_time_1e10_W_per_m_K2_s": {"300 K": 7.9, "600 K": 12, "900 K": 15}, "doping_at_that_power_factor_per_cm3": {"300 K": 3e+20, "600 K": 6e+20, "900 K": 1e+21}, "seebeck_coefficient_at_that_power_factor_microvolt_per_K": {"300 K": 169, "600 K": 185, "900 K": 187}, "gap_of_these_bands_eV": 2.17}, "structure": {"cell": {"a": 16.218, "b": 4.165, "c": 10.097, "beta": 94.52}, "sites": [["La", "4i", 0.0327, 0, 0.2713], ["La", "4i", 0.2044, 0, 0.6738], ["La", "4i", 0.388, 0, 0.047], ["O", "4i", 0.4721, 0, 0.8539], ["N", "4i", 0.1047, 0, 0.8165], ["Se", "4i", 0.206, 0, 0.1553], ["Se", "4i", 0.3784, 0, 0.5126]], "relaxed_in": "r²SCAN", "starting_structure": "a calculated one, made by putting other elements into a structure from the Materials Project or the Crystallography Open Database and relaxing it with the learned potential PET-OMat"}, "ground_state": {"method": "r²SCAN", "program": "dft", "energy_above_hull_meV_per_atom": 6, "magnetic_order": "none"}, "notes_on_the_results": {"notes": ["The bands have a gap of 2.17 eV, against a gap of 2.18 eV without spin–orbit coupling. r²SCAN puts empty f bands too low and filled ones too high, so these results would be unreliable if the narrow f bands of La lay near a band edge, which this calculation doesn't tell.", "Within 0.3 eV of their top, the valence bands have maxima at a point near k = (0, 0.42, 0) (2 valleys), at the zone-boundary point k = (1, 0, 0) (one valley, 0.08 eV lower), at the zone-boundary point k = (1, 0, 0) (one valley, 0.19 eV lower), at a point near k = (0.97, 0.45, 0.03) (2 valleys, 0.20 eV lower) and further off at other points. Here k is in the reciprocal axes of the conventional cell. Valleys with a barrier of under 15 meV between them count as one. Where two bands cross, the interpolation can make the crossing look like a valley.", "The sums count the calculated bands' states within 1.2 eV of the band edges, with BoltzTraP2's limit on the Fermi function's argument (fd._FD_XMAX) set to 60. For the second set, our script finds the mean squared velocity at each energy in bins of 0.005 meV, on up to eight randomly shifted k-meshes.", "BoltzTraP2 interpolated the bands from 411 k-points that symmetry leaves distinct, and misses further points near the edges by about 2 meV. The crystal's lattice planes lie up to 10.1 Å apart, so each k-point near a band edge was put on a line of 12 across the zone, at right angles to those planes. As a check, the sums were repeated with lines of half as many, and with a Fourier series that is smoother from one line to the next, each time with other random shifts. That changes the given tables of Seebeck coefficients and conductivities by 2% or less, with a coefficient's size taken as at least 86 μV/K and at most 500.", "The highest power factor is sought among the dopings of 10¹⁷ to 10²¹ per cm³ that give the coefficient the carriers' own sign, and leave the Fermi level within 0.5 eV of the gap. At 900 K it is still rising at one of those limits."]}, "run_times": {"this_property": ["r²SCAN+SOC single point with band energies, 3 runs (14 atoms, 36 k-points): from 19 s (bands at 14 k-points) to 54 s (bands at 145 k-points) on 16 vCPUs, summing to 1.7 min.", "r²SCAN+SOC single point with band energies, 2 runs (14 atoms, 36 k-points, bands at 129 k-points): 2.1 to 3.6 min each on 16 vCPUs (Intel Xeon).", "BoltzTraP2, band interpolation and Boltzmann transport, 3 runs (14 atoms, 14 bands): from 9 s to 10 s (both of those: 411 irreducible k-points) on 4 vCPUs (AMD EPYC), summing to 29 s.", "BoltzTraP2, band interpolation and search for valleys (14 atoms, 14 bands, 159 irreducible k-points): 3 s on 4 vCPUs (Intel Xeon).", "Together these used 2.0 vCPU-hours."]}}